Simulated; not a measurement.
{"formula": "Y3CoPt", "space_group": "P2_1/c", "property": "magnetic ground state among collinear orders", "method": {"name": "r²SCAN", "program": "dft", "known_error": "On metals of V to Ni other than oxides and halides in our tests, it told rightly whether a magnet has a net moment or is an antiferromagnet in 82 of 96, made strong magnets' net moments 14% too large on average, and gave moments to 13 of 22 that have no magnetic order. Its competing phases and elements may have used any of our builds. Put on one zero, their energies agreed within 0.13 meV per atom in nine of ten, but about one magnetic run in fifty ended in another state."}, "notes": ["The moments are spins alone, and a site's is that within a sphere whose radius is about 0.4 of its atom's shortest bond.", "A label such as Y1 counts that element's sites, in the structure's order.", "The values with spin–orbit coupling rest on a further run, with no atom moved and the spins started along c. All the others leave it out.", "r²SCAN puts the magnetic metals Cr, Fe and Co too low in energy beside many of their compounds, so one that has been made can seem unstable, most of all where that element is among its competing phases.", "Plain r²SCAN's moments in the antiferromagnetic metals that we tested were about right where the measured ones are large, but 1 to 2 μB too high where those are about 2 μB or less. Plain r²SCAN also gives moments, small or large, to many metals that have no magnetic order."], "caution": "Some of these results are doubtful; see the notes after them.", "values": {"magnetic_order": "antiferromagnetic", "kind_of_order_is_decided_in_this_method": true, "net_moment_μB_per_formula_unit": 0.0, "site_moments_μB": {"Y1": [0.13, -0.13], "Y2": [0.1, -0.1], "Y3": [0.08, -0.08], "Co": [1.1, -1.1]}, "with_spin_orbit": {"sizes_of_spin_moments_μB": {"Co": 1.09}}, "without_it_on_the_same_k_points": {"sizes_of_spin_moments_μB": {"Co": 1.09}}, "list_of_orders": [{"order": "the ground state's order (spins opposed in none of the Co–Co pairs at 3.05 Å, none at 4.24 Å, none at 5.36 Å, all at 6.62 Å and all at 7.33 Å)", "energy_meV_per_magnetic_atom": -9.9}, {"order": "spins opposed in none of the Co–Co pairs at 3.05 Å, none at 4.24 Å, all at 5.36 Å, all at 6.62 Å and none at 7.33 Å", "energy_meV_per_magnetic_atom": -6.4}, {"order": "spins opposed in none of the Co–Co pairs at 3.05 Å, none at 4.24 Å, all at 5.36 Å, none at 6.62 Å and all at 7.33 Å", "energy_meV_per_magnetic_atom": -4.8}, {"order": "parallel spins", "energy_meV_per_magnetic_atom": 0}, {"order": "spins opposed in all of the Co–Co pairs at 3.05 Å, all at 4.24 Å, all at 5.36 Å, none at 6.62 Å and none at 7.33 Å", "energy_meV_per_magnetic_atom": 19.1}]}, "structure": {"cell": {"a": 7.333, "b": 6.777, "c": 10.892, "beta": 120.11}, "sites": [["Y", "4e", 0.1006, 0.1907, 0.2307], ["Y", "4e", 0.3031, 0.5082, 0.0646], ["Y", "4e", 0.3397, 0.5026, 0.5622], ["Co", "4e", 0.0164, 0.7028, 0.5654], ["Pt", "4e", 0.3166, 0.7218, 0.8197]], "relaxed_in": "r²SCAN", "starting_structure": "a calculated one from the Alexandria database"}, "ground_state": {"method": "r²SCAN", "program": "dft", "energy_above_hull_meV_per_atom": 116}, "notes_on_the_results": {"notes": ["By their coarse meshes of k-points, the list's energies can be several meV off.", "Spins are parallel out to 5.48 Å, and opposed in all of the Co–Co pairs at 6.62 Å and in none at 6.78 Å. The spins form alternating (100) layers, 6.3 Å apart.", "This is the lowest state found from 14 collinear starts. The list's distances and energies, per Co, are from rougher runs with fewer k-points, on the structure relaxed from parallel spins. With the full k-points, and relaxed only where that promised a gain, this state lies 9.8 meV per Co below parallel spins. Relaxing this order promised next to no gain, so its structure is the one to which the parallel start relaxed. The list leaves out further states, from +0.1 up."]}}